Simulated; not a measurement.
{"formula": "Be5Te3Se2", "space_group": "I-4m2", "property": "self-trapping of a carrier as a small polaron", "of": {"carrier": "hole"}, "method": {"name": "r²SCAN supercell at one k-point, searched from several distortions in PBEsol, with the carrier's self-interaction avoided by taking its energy from an orbital of the distorted, neutral cell and its forces from a run with a twentieth of it", "program": "VASP 6.6.1, with our DFT code for the permittivities", "known_error": "In 34 cases in oxides and halides, of which only three were free holes, it agreed with measurement on whether a carrier traps itself."}, "notes": ["A starting distortion around a single atom was calculated for Te and Se, and for no other element.", "Only a few of the crystal's bonds and sites were distorted, so a trap elsewhere isn't ruled out.", "The values leave out spin–orbit coupling.", "The remaining notes are on the crystal's structure and ground state.", "The gap in r²SCAN is typically 20 to 30% too narrow, by our tests.", "With spin–orbit coupling a gap in r²SCAN is usually too narrow, so it needn't be nearer the real one than the gap without."], "structure": {"cell": {"a": 3.871, "c": 27.197}, "sites": [["Be", "2a", 0, 0, 0], ["Be", "4e", 0, 0, 0.1968], ["Be", "4e", 0, 0, 0.4098], ["Te", "2c", 0, 0.5, 0.25], ["Te", "4f", 0, 0.5, 0.6437], ["Se", "4f", 0, 0.5, 0.0451]], "relaxed_in": "r²SCAN", "starting_structure": "a calculated one, made by putting other elements into a structure from the Materials Project or the Crystallography Open Database and relaxing it with the learned potential PET-OMat"}, "values": {"trapping_energy_eV": 0.0}, "ground_state": {"method": "r²SCAN", "program": "our DFT code", "energy_above_hull_meV_per_atom": 34, "magnetic_order": "none"}, "notes_on_the_results": {"notes": ["The supercell has 90 atoms, and its images lie 11.6 Å apart. In that cell, at one mean-value k-point, away from Γ, VASP relaxed six starting distortions with PBEsol, in which none bound the hole, and then the likeliest of them with r²SCAN. In r²SCAN, at that k-point, the undistorted cell's highest filled orbital is 64% on Te, 23% on Se and 12% on Be, counting only what lies within spheres about the atoms.", "No self-trapped hole was found. From the likeliest starting structure it spread too far to count as localised in both functionals, even when the forces that it exerts on the atoms were artificially increased. So the trapping energy is given as 0. A large polaron, wider than the cell, isn't ruled out."]}, "run_times": {"this_property": ["Our DFT code, r²SCAN single point (10 atoms, 49 k-points): 9 s on 4 vCPUs (AMD EPYC).", "Our DFT code, r²SCAN DFPT Γ-point phonons, permittivity and Born charges with their ground state (10 atoms, 81 k-points, further k-points of its own for the field's response): 34 s on 16 vCPUs (AMD EPYC)."]}}